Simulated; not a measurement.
{"material": "A monolayer of TaOF₂, of NbOI₂'s type", "series": ["Monolayers of NbOI₂'s type, with X and F: the element X changes", "Monolayers of NbOI₂'s type, with Ta and X: the element X changes"], "method": "Plane-wave PAW DFT in VASP, with static nuclei and a dipole correction, for a free-standing layer. It's relaxed in r²SCAN+rVV10 at 700 eV and 8×6 k-points, and everything is relaxed again in each of r²SCAN, PBEsol and LDA. The polar form's lattice is relaxed. HSE06 gives single points on the r²SCAN+rVV10 structures, at 450 eV and 6×4 k-points. Levels are generalised Kohn–Sham ones, on the mesh and the lines of symmetry, or for HSE06 on its mesh and at the main method's edges and valleys. Spin–orbit coupling is left out unless it's named, and starts with spin were tried in r²SCAN+rVV10. The layer's type of structure is assumed, and it may never have been made in that form. The polar form is tested by shaking it and relaxing it again without symmetry, in one cell. A reversal is the same in every cell, on the polar form's lattice. Its path is a climbing-image elastic band without symmetry, by way of the lowest of several forms that lie midway between the polarities. Any other of those that lies under that band's top gets a band too, and the lowest top, to within 1%, is the barrier. It's tested for a lower way beside it, by its curvatures or, if it's a midway form, by a shake. HSE06's barrier is only the highest of its energies at the summits and wells of r²SCAN+rVV10's path, and not its own saddle's. Real layers switch by nuclei and moving walls, so the barrier gives no coercive field or Curie temperature. The FFT grids are set by hand, so that compared runs share them, and VASP warns wherever one is under its accurate size.", "definitions": "The layer has metal–oxygen chains along x, which halogens bridge along y, in a rectangular cell of 8 atoms. Its polar shift is the metals' along x, from midway between their oxygens. The pairing is the difference between the long and short metal–metal distances along y. The polarisation is the dipole per area, from Berry phases on the straight way from no shift, and the effective charge is a metal's share of that dipole over the shift.", "known_errors": ["Against measurements, r²SCAN+rVV10's mean absolute error, as a share of their mean, is 0.4% for lattice constants (16 values; 8% in changes between like cases, with 15 of 16 the right way; mark met); 21% for polar displacements in the types of NbOI₂ and CuInP₂S₆ (8 values, mostly too low; 33% in changes between like cases, with 5 of 5 the right way; mark missed); 5% for the metals' pairing in NbOI₂'s type (3 values, mostly too high; 16% in changes between like cases, with 3 of 3 the right way; mark met); and it's right on whether one cell is polar, antipolar or centred for 17 of 17 compounds (mark met). The marks are our own, and were set beforehand. Nearly all those measurements are of bulk crystals, and some at room temperature. They don't include the lattices of SnS, SnSe, GeS or GeSe, on which the methods differ far more.", "Polarisations and barriers weren't checked against measurements. In an early sample of these monolayers, r²SCAN+rVV10's barriers differ from the RPA's by 4.6% (4 cases, mostly above, and 8% at worst). A barrier depends steeply on the lattice. Repeats with other shakes and four times the search found no lower form, and moved the relaxed barriers by up to 0.2 meV a cell in SnS, GeSe and In₂Se₃, and 2.5 meV (0.9%) in CuInP₂S₆.", "In an early sample, Quantum ESPRESSO differs from VASP by 0.1% (2 cases, mostly below, and 0.8% at worst) in the polarisation, and 3.0% (2 cases, and 47% at worst) in the barrier. Each such percentage is the sum of the differences' sizes over the sum of the values'. A later case can differ by more than the sample's worst.", "Band edges and gaps weren't checked against measurements. These methods' gaps, HSE06's included, are usually under a free layer's quasiparticle gap."], "doubts": ["Some of these results are doubtful; see the notes after them."], "verdict": {"r²SCAN+rVV10": "It has no polar well of 0.1 meV a cell or more.", "r²SCAN": "It has no polar well of 0.1 meV a cell or more.", "PBEsol": "It has no polar well along x. When shaken it falls by 0.5 meV a cell, to a form whose shift is 0.00 Å in size. So no barrier is given.", "LDA": "It has no polar well along x. When shaken it falls by 1.6 meV a cell, to a form whose shift is 0.00 Å in size. So no barrier is given.", "methods_agree_on_whether_it_has_a_stable_polar_form": "yes", "lower_forms": "Another form, listed below or met on the path of reversal, lies under it by at least 14 meV a cell in r²SCAN+rVV10."}, "form_relaxed_from_a_polar_start": {"r²SCAN+rVV10": {"lattice_A": [3.825, 5.864], "thickness_A": 3.19, "polar_shift_A": 0.0, "pairing_A": 0.53}, "r²SCAN": {"lattice_A": [3.829, 5.887], "thickness_A": 3.19, "polar_shift_A": 0.0, "pairing_A": 0.542}, "PBEsol": {"lattice_A": [3.833, 5.855], "thickness_A": 3.17, "polar_shift_A": 0.0, "pairing_A": 0.501}, "LDA": {"lattice_A": [3.816, 5.81], "thickness_A": 3.14, "polar_shift_A": 0.0, "pairing_A": 0.485}, "r²SCAN+rVV10_bonds_A": ["Ta: 1 O at 1.91, 1 O at 1.92, 2 F at 2.08, 2 F at 2.09"], "gap_eV": {"r²SCAN+rVV10": 0.621, "r²SCAN": 0.65, "PBEsol": 0.16, "PBEsol with spin–orbit coupling": 0.145, "LDA": 0.094, "HSE06": 1.439}, "valence_and_conduction_edges_against_the_vacuum_above_eV": {"r²SCAN+rVV10": [-5.947, -5.325], "r²SCAN": [-5.952, -5.301], "PBEsol": [-5.57, -5.41], "PBEsol with spin–orbit coupling": [-5.595, -5.45], "LDA": [-5.744, -5.649], "HSE06": [-6.558, -5.119]}, "their_places": {"r²SCAN+rVV10": ["S", "Γ"], "PBEsol with spin–orbit coupling": ["S", "Γ"], "HSE06": ["S", "Γ"]}}, "other_forms'_energies_on_that_lattice_meV_per_cell": {"with no polar shift": {"r²SCAN+rVV10": 0.0, "r²SCAN": 0.0, "PBEsol": 0.0, "LDA": 0.0}, "with the cell's two metals shifted opposite ways": {"r²SCAN+rVV10": "relaxes to no shift", "r²SCAN": "relaxes to no shift", "PBEsol": "relaxes to no shift", "LDA": "relaxes to no shift"}}, "other_forms'_energies_on_their_own_lattices_meV_per_cell": {"with no polar shift": {"r²SCAN+rVV10": 0.0, "r²SCAN": 0.0, "PBEsol": 0.0, "LDA": 0.0}, "with the cell's two metals shifted opposite ways": {"r²SCAN+rVV10": "relaxes to no shift", "r²SCAN": "relaxes to no shift", "PBEsol": "relaxes to no shift", "LDA": "relaxes to no shift"}}, "other_forms_in_larger_cells": {"search": "The learned potential PET-MAD relaxed 96 shaken starts in cells of 1×1, 2×1 and 1×2, on the polar form's lattice. r²SCAN+rVV10 then roughly relaxed its lowest other forms, which can lead back to one that is listed above.", "r²SCAN+rVV10": [{"cell": "2×1", "energy_over_the_polar_form_meV_per_cell": 0.0, "space_group_within_0.1_A": "Pmmm", "size_of_its_step_V": 0.0, "thickness_A": 3.19}, {"cell": "2×1", "energy_over_the_polar_form_meV_per_cell": -14.0, "space_group_within_0.1_A": "Cmmm", "size_of_its_step_V": 0.0, "thickness_A": 3.19}]}, "r²SCAN+rVV10_structure_relaxed_from_a_polar_start": {"cell_A": [[3.8251, 0.0, 0.0], [0.0, 5.8643, 0.0], [0.0, 0.0, 18.0]], "fractional_positions": {"Ta": "0.0130 0.7726 0.5000; 0.0130 0.2274 0.5000", "O": "0.5129 0.7555 0.5000; 0.5129 0.2445 0.5000", "F": "0.0129 0.0000 0.5886; 0.0129 0.0000 0.4114; 0.0129 0.5000 0.5751; 0.0129 0.5000 0.4249"}}, "notes_on_the_results": {"doubts": ["In PBEsol with spin–orbit coupling and LDA the gap of the relaxed form is under 0.15 eV, or closed (bands that overlap can show as a negative gap, or as a small positive one). So small a gap is rough, since the k-mesh and the smearing can move it by a few hundredths of an eV or more."]}, "run_times": ["r²SCAN+rVV10 relaxation in VASP, 5 runs (8 atoms): 296 to 3,664 s each on 16 vCPUs (AMD EPYC, Intel Xeon).", "r²SCAN+rVV10 single point and bands in VASP (8 atoms): 1,041 s on 32 vCPUs (AMD EPYC).", "r²SCAN+rVV10 relaxation in VASP, 6 runs (8 to 16 atoms): 239 to 2,029 s each on 32 vCPUs (AMD EPYC, Intel Xeon).", "r²SCAN relaxation in VASP, 4 runs (8 atoms): 177 to 2,016 s each on 16 vCPUs (AMD EPYC).", "r²SCAN single point and bands in VASP (8 atoms): 190 s on 32 vCPUs (AMD EPYC).", "r²SCAN relaxation in VASP, 3 runs (8 atoms): 466 to 1,431 s each on 32 vCPUs (AMD EPYC).", "PBEsol relaxation in VASP, 4 runs (8 atoms): 139 to 2,443 s each on 8 vCPUs (AMD EPYC, Intel Xeon).", "PBEsol single point and bands in VASP (8 atoms): 228 s on 16 vCPUs (AMD EPYC).", "PBEsol single point and bands with spin–orbit coupling in VASP (8 atoms): 1,415 s on 32 vCPUs (AMD EPYC).", "PBEsol relaxation in VASP, 3 runs (8 atoms): 803 to 1,291 s each on 16 vCPUs (AMD EPYC, Intel Xeon).", "LDA relaxation in VASP, 4 runs (8 atoms): 87 to 2,260 s each on 8 vCPUs (AMD EPYC, Intel Xeon).", "LDA single point and bands in VASP (8 atoms): 161 s on 16 vCPUs (AMD EPYC).", "LDA relaxation in VASP, 3 runs (8 atoms): 691 to 1,112 s each on 16 vCPUs (AMD EPYC).", "HSE06 single point in VASP (8 atoms): 563 s on 32 vCPUs (AMD EPYC).", "r²SCAN+rVV10 single points with spin in VASP (8 atoms): 1,180 s on 16 vCPUs (AMD EPYC).", "a search for other forms with the learned potential PET-MAD (16 atoms): 149 s on 16 vCPUs (AMD EPYC).", "r²SCAN+rVV10 single points in VASP (16 atoms): 419 s on 32 vCPUs (AMD EPYC)."]}